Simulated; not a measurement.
{"formula": "Zn3In2Te6", "space_group": "R3", "property": "Seebeck coefficient against doping and temperature", "of": {"carriers": "electrons"}, "method": {"name": "Boltzmann equation at a constant relaxation time, on HSE06's bands with spin–orbit coupling, as our own script fitted them to its levels and r²SCAN's", "program": "The DFT code and BoltzTraP2 26.3.1", "known_error": "In our tests on 16 doped crystals with gaps under 1 eV in r²SCAN, it missed 66 measured coefficients by 20 μV/K in the median, and nine in ten by under 70."}, "notes": ["BoltzTraP2 interpolated the bands from 116 k-points that symmetry leaves distinct, and misses further points near the edges by about 1 meV.", "Each mass is that of one parabolic band with as many electrons and the same conductivity or Seebeck coefficient.", "The values without an axis are for grains of all orientations side by side.", "While one sign of carrier conducts, the coefficient depends on how the relaxation time changes with energy, and not on its length. The second set of values has scattering in proportion to the density of states, which in doped crystals missed measurements by more, nearly always falling short, and sometimes had the wrong sign.", "Doping only moves the Fermi level in the static crystal's bands, which is crude at 10²¹ per cm³. Phonon drag and polarons are left out, and whether the crystal can be so doped or so heated isn't calculated.", "The remaining notes are on the crystal's structure and ground state.", "The gap in r²SCAN+rVV10 is typically 20 to 30% too narrow, by our tests.", "With spin–orbit coupling a gap in r²SCAN+rVV10 is usually too narrow, so it needn't be nearer the real one than the gap without."], "caution": "Some of these results are doubtful; see the notes after them.", "values": {"net_doping_per_cm3": [1e+18, 1e+19, 1e+20, 1e+21], "seebeck_coefficient_microvolt_per_K": {"300 K": [-254, -97, -65, null], "600 K": [-364, -190, -133, -81], "900 K": [-484, -303, -194, -103]}, "seebeck_coefficient_with_scattering_by_density_of_states_microvolt_per_K": {"300 K": [-200, -52, 45, null], "600 K": [-287, -109, 15, 6], "900 K": [-361, -173, -24, 21]}, "seebeck_coefficient_by_axis_microvolt_per_K": {"a": {"300 K": [-256, -99, -67, null], "600 K": [-367, -194, -139, -85], "900 K": [-492, -311, -202, -106]}, "c": {"300 K": [-248, -90, -55, null], "600 K": [-349, -173, -104, -54], "900 K": [-451, -268, -155, -81]}}, "conductivity_over_relaxation_time_1e18_per_ohm_m_s": {"300 K": [0.17, 1.5, 9.5, null], "600 K": [0.15, 1.3, 8.4, 47], "900 K": [0.11, 0.99, 7.2, 43]}, "conductivity_over_relaxation_time_by_axis_1e18_per_ohm_m_s": {"a": {"300 K": [0.2, 1.8, 12, null], "600 K": [0.17, 1.6, 11, 63], "900 K": [0.13, 1.2, 9.0, 58]}, "c": {"300 K": [0.12, 0.99, 5.0, null], "600 K": [0.093, 0.82, 4.3, 16], "900 K": [0.061, 0.56, 3.4, 15]}}, "undoped_seebeck_coefficient_microvolt_per_K": {"900 K": -348}, "undoped_seebeck_coefficient_with_scattering_by_density_of_states_microvolt_per_K": {"900 K": -678}, "undoped_seebeck_coefficient_by_axis_microvolt_per_K": {"a": {"900 K": -429}, "c": {"900 K": -83}}, "undoped_conductivity_over_relaxation_time_1e18_per_ohm_m_s": {"900 K": 0.0017}, "undoped_conductivity_over_relaxation_time_by_axis_1e18_per_ohm_m_s": {"a": {"900 K": 0.0019}, "c": {"900 K": 0.0012}}, "undoped_carriers_of_each_sign_per_cm3": {"900 K": 1.1e+16}, "fermi_level_above_the_conduction_band_bottom_eV": {"300 K": [0.0, 0.1, 0.32, null], "600 K": [-0.08, 0.06, 0.27, 0.48], "900 K": [-0.21, -0.02, 0.2, 0.46]}, "conductivity_mass_in_electron_masses": {"300 K": [0.16, 0.18, 0.3, null], "600 K": [0.19, 0.21, 0.33, 0.6], "900 K": [0.27, 0.28, 0.39, 0.65]}, "seebeck_mass_in_electron_masses": {"300 K": [0.15, 0.16, 0.48, null], "600 K": [0.18, 0.2, 0.55, 1.4], "900 K": [0.31, 0.35, 0.66, 1.2]}, "highest_power_factor_over_relaxation_time_1e10_W_per_m_K2_s": {"300 K": 15, "600 K": 36, "900 K": 51}, "doping_at_that_power_factor_per_cm3": {"300 K": 5e+20, "600 K": 6e+20, "900 K": 6e+20}, "seebeck_coefficient_at_that_power_factor_microvolt_per_K": {"300 K": -68, "600 K": -106, "900 K": -131}, "with_a_coefficient_of_at_least_100_microvolt_per_K": {"highest_power_factor_over_relaxation_time_1e10_W_per_m_K2_s": {"300 K": 1.5}, "doping_at_that_power_factor_per_cm3": {"300 K": 5e+18}, "seebeck_coefficient_at_that_power_factor_microvolt_per_K": {"300 K": -131}}, "gap_of_these_bands_eV": 1.25}, "structure": {"cell": {"a": 7.488, "c": 21.419}, "sites": [["Zn", "9b", 0.0026, 0.3141, 0], ["In", "3a", 0, 0, 0.1635], ["In", "3a", 0, 0, 0.4965], ["Te", "3a", 0, 0, 0.2959], ["Te", "3a", 0, 0, 0.6279], ["Te", "3a", 0, 0, 0.949], ["Te", "9b", 0.0006, 0.296, 0.7892]], "relaxed_in": "r²SCAN+rVV10", "starting_structure": "a calculated one, made by putting other elements into a structure from the Materials Project or the Crystallography Open Database and relaxing it with the learned potential PET-OMat"}, "ground_state": {"method": "r²SCAN+rVV10", "program": "dft", "energy_above_hull_meV_per_atom": 19, "magnetic_order": "none"}, "notes_on_the_results": {"notes": ["The bands are r²SCAN's, corrected by a fit to HSE06's own levels at 34 k-points. Near the edges the fit misses a point that is left out of it by about 1 meV, on average.", "The bands have a gap of 1.25 eV, against a gap of 0.97 eV in r²SCAN with spin–orbit coupling.", "Within 0.3 eV of their bottom, the conduction bands have minima at Γ (one valley).", "The undoped values hang on the gap, and the coefficient above all on the assumption that electrons and holes have the same relaxation time. At 900 K they hold only for a perfect crystal, since a real one's defects can outnumber so few carriers. At 300 and 600 K the gap is too wide for the sums to give them.", "A null Seebeck coefficient at one doping is where the Fermi level would lie over 0.5 eV beyond the gap, which wasn't calculated.", "The highest power factor is sought among the dopings of 10¹⁷ to 10²¹ per cm³ that give the coefficient the carriers' own sign, and leave the Fermi level within 0.5 eV of the gap. At 300 K its coefficient is under 100 μV/K in size, so the carriers' own conduction of heat would leave a poor thermoelectric."]}, "run_times": {"this_property": ["r²SCAN single point, 2 runs (11 atoms): 9 s (3×3×3 k-mesh) and 26 s (5×5×5 k-mesh) on 4 vCPUs (AMD EPYC).", "r²SCAN single point with band energies, 2 runs (11 atoms, 3×3×3 k-mesh): 11 s (bands at 3 k-points) and 29 s (bands at 50 k-points) on 4 vCPUs (AMD EPYC).", "r²SCAN+SOC single point with band energies, 8 runs (11 atoms, 3×3×3 k-mesh): from 10 s (bands at 3 k-points) to 70 s (bands at 56 k-points) on 16 vCPUs, summing to 3.4 min.", "Gaussian-process model of a hybrid's correction to the bands, 3 runs: 1 s each on 4 vCPUs (Intel Xeon), summing to 3 s.", "HSE06+SOC single point with band energies, 3 runs (11 atoms, 16 k-points, light settings): from 2.4 min (bands at 9 k-points) to 4.5 min (bands at 12 k-points) on 32 vCPUs (AMD EPYC), summing to 9.9 min.", "BoltzTraP2, band interpolation and Boltzmann transport (11 atoms, 14 bands, 116 irreducible k-points): 10 s on 4 vCPUs (Intel Xeon).", "BoltzTraP2, band interpolation and search for valleys (11 atoms, 14 bands, 116 irreducible k-points): 6 s on 4 vCPUs (Intel Xeon).", "Together these used 6.3 vCPU-hours."]}}